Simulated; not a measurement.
{"material": "amorphous Si₄₆Al₂₉Zr₂₅ oxide", "family": "silicate glasses and oxynitrides", "design": {"base": "Si", "second": "Al", "second_percent": 29, "third": "Zr", "third_percent": 25, "fourth": null, "fourth_percent": 0, "nitrogen": 0}, "nominal_atomic_percent": {"Al": 10.16, "O": 64.97, "Si": 16.11, "Zr": 8.76}, "method": "One cell of this glass, which learned potentials quenched from the melt and DFT then relaxed. One cell's values scatter about the glass's. Springs kept the hot anions from pairing. So fast a quench leaves more disorder than a real glass has, and the composition may really crystallise or unmix. VASP then calculated the cells in r²SCAN+rVV10 at one k-point, without spin. A cell counts as relaxed if no force is over 0.15 eV/Å. A learned potential proposes how the ions follow a strain or a field, and directions in which it slides are pinned. That can leave one cell's modulus a fifth too high. The moduli are Voigt's averages, an upper bound. Neighbours are counted within 1.32 times the cation's usual distance to its three nearest anions, and their means are over the cations. The mean bond length averages each kind of bond's median. The formation energy is from the elements' crystals and molecules, whose runs had their own cutoff and k-meshes, with no correction. The electrons' responses are plain r²SCAN's. The spectrum is of independent electrons on a finer mesh, with the empty bands raised by HSE06's shift. Tauc's line is fitted where α is 30,000 to 200,000 per cm, and no gap is given where it ends well below the cells' lowest transitions. The index is at 633 nm, from ε∞ in a finite field, with that spectrum's dispersion.", "check_against_measurements": {"summary": "Against measurements on dense films and bulk glasses of oxides and oxynitrides, this method's mean error, and its root-mean-square error in a change, were: density 1% low and 5% (45 cases); Young's modulus 18% low and 21% (29 cases); index 1% high and 3% (34 cases); dielectric constant κ 3% low and 37% (76 cases); Tauc gap 13% low and 23% (31 cases, and 1 with no value). Over amorphous materials of all sorts, they were 1% high and 2% for 50 bond lengths, and 1% high and 13% for 53 coordination numbers. No formation energy or thermal conductivity was compared.", "properties": {"density": {"bar": "met", "least_change_taken_as_resolved": "12%"}, "Young's modulus": {"bar": "missed, with an error in a change of 21% (23% among films), against a bar of 11% and 64% for predicting no change", "least_change_taken_as_resolved": "26%"}, "refractive index": {"bar": "missed, with an error in a change of 4.1% among films, against a bar of 3.5% and 19% for predicting no change", "least_change_taken_as_resolved": "7%"}, "dielectric constant κ": {"bar": "missed, with an error in a change of 37% (45% among films), against a bar of 15% and 90% for predicting no change", "least_change_taken_as_resolved": "57%"}, "Tauc gap": {"bar": "missed, with an error in a change of 23%, against a bar of 9% and 39% for predicting no change", "least_change_taken_as_resolved": "26%"}, "mean bond length": {"bar": "missed, with an error in a change of 2.7% among films, against a bar of 2% and 22% for predicting no change", "least_change_taken_as_resolved": "4%"}, "mean coordination number": {"bar": "missed, with an error in a change of 13% (15% among films), against a bar of 10% and 69% for predicting no change", "least_change_taken_as_resolved": "17%"}}}, "atoms_in_the_cell": {"Al": 10, "O": 63, "Si": 16, "Zr": 8}, "density_g_per_cm3": 3.452, "youngs_modulus_gpa": 95.436, "mean_coordination": 4.735, "mean_bond_length_angstrom": 1.868, "formation_energy_ev_per_atom": -3.164, "static_dielectric_constant": 9.652, "refractive_index": 1.739, "tauc_gap_ev": 5.776, "bulk_modulus_gpa": 58.568, "shear_modulus_gpa": 38.845, "electronic_dielectric_constant": 2.967, "hse06_gap_between_levels_at_gamma_ev": 5.428, "failures": [], "structure_from_the_learned_potential": {"cubic_cell_side_angstrom": 10.595, "positions_angstrom": {"Al": [[5.69, 3.646, 3.968], [3.415, 0.326, 4.051], [5.434, 8.33, 3.861], [1.271, 1.48, 7.703], [6.863, 5.536, 5.981], [0.502, 6.961, 9.395], [4.101, 7.003, 1.395], [9.878, 2.631, 1.464], [0.269, 3.968, 8.466], [8.385, 5.821, 3.688]], "O": [[7.016, 4.781, 4.273], [5.409, 0.304, 0.864], [5.173, 5.742, 0.662], [2.18, 10.348, 0.49], [6.384, 9.725, 9.409], [1.634, 8.232, 9.651], [10.034, 6.686, 0.156], [6.568, 0.546, 6.952], [4.612, 2.668, 7.561], [10.296, 7.289, 7.823], [4.32, 3.685, 5.168], [1.233, 2.649, 8.958], [4.319, 7.147, 3.148], [8.929, 10.104, 8.972], [9.224, 3.061, 8.514], [3.436, 3.676, 0.546], [9.217, 8.528, 3.014], [7.91, 4.892, 10.063], [8.082, 6.79, 5.195], [6.854, 3.977, 6.756], [4.556, 4.464, 2.833], [2.276, 2.156, 6.438], [1.728, 8.217, 6.835], [6.024, 3.194, 1.13], [8.04, 9.736, 0.887], [2.241, 10.016, 4.942], [0.022, 8.563, 5.161], [0.189, 4.724, 6.912], [8.747, 2.269, 2.828], [10.043, 5.422, 4.254], [5.177, 6.114, 5.725], [6.867, 2.556, 8.929], [4.833, 9.957, 3.712], [2.58, 1.058, 2.749], [10.043, 4.095, 0.337], [2.525, 6.185, 1.304], [10.416, 2.809, 4.699], [6.082, 2.017, 3.552], [8.167, 1.542, 5.392], [2.039, 7.213, 4.468], [7.031, 6.93, 7.311], [0.965, 9.534, 2.603], [5.515, 4.831, 8.792], [4.832, 8.236, 0.356], [2.873, 5.928, 6.515], [1.165, 5.305, 9.355], [7.726, 7.658, 9.897], [0.302, 1.272, 1.343], [6.478, 8.804, 5.283], [3.839, 9.963, 9.302], [1.478, 10.442, 8.393], [10.295, 0.812, 7.001], [0.596, 3.784, 2.369], [8.375, 2.235, 0.369], [8.444, 5.586, 1.983], [4.354, 1.172, 5.341], [1.788, 4.61, 4.547], [6.73, 7.999, 2.677], [4.003, 8.234, 5.768], [10.014, 0.271, 4.12], [8.564, 9.205, 6.638], [4.54, 7.291, 8.264], [7.419, 10.503, 3.161]], "Si": [[8.146, 3.273, 9.716], [0.393, 4.109, 3.947], [7.869, 9.267, 9.899], [7.84, 9.113, 2.404], [2.42, 8.525, 5.399], [9.083, 5.473, 0.537], [4.806, 4.216, 1.199], [10.426, 9.361, 3.742], [5.053, 9.773, 10.348], [1.482, 0.312, 1.825], [9.325, 1.702, 4.262], [5.904, 3.524, 7.972], [3.803, 2.474, 6.177], [7.586, 8.024, 6.201], [2.266, 9.702, 9.625], [4.154, 6.917, 6.78]], "Zr": [[6.842, 1.434, 1.71], [8.325, 1.095, 7.539], [3.473, 5.626, 4.378], [6.038, 6.639, 9.42], [1.696, 4.586, 0.616], [10.548, 9.287, 7.23], [6.318, 0.407, 4.992], [0.717, 6.339, 6.074]]}}, "structure_relaxed_by_dft": {"cubic_cell_side_angstrom": 10.573, "positions_angstrom": {"Al": [[5.681, 3.642, 3.972], [3.4, 0.346, 4.039], [5.412, 8.312, 3.851], [1.259, 1.48, 7.696], [6.861, 5.516, 5.983], [0.517, 6.951, 9.383], [4.081, 6.997, 1.382], [9.848, 2.612, 1.451], [0.267, 3.967, 8.428], [8.366, 5.812, 3.685]], "O": [[7.011, 4.768, 4.275], [5.409, 0.308, 0.837], [5.166, 5.741, 0.668], [2.194, 10.324, 0.482], [6.387, 9.662, 9.367], [1.668, 8.201, 9.632], [10.042, 6.671, 0.174], [6.538, 0.552, 6.954], [4.594, 2.648, 7.564], [10.279, 7.279, 7.818], [4.315, 3.687, 5.175], [1.218, 2.647, 8.956], [4.3, 7.141, 3.134], [8.928, 10.081, 8.959], [9.203, 3.074, 8.486], [3.438, 3.656, 0.536], [9.206, 8.506, 2.992], [7.874, 4.899, 10.038], [8.083, 6.774, 5.199], [6.837, 3.954, 6.754], [4.552, 4.452, 2.832], [2.252, 2.171, 6.434], [1.726, 8.217, 6.825], [6.034, 3.201, 1.121], [8.02, 9.727, 0.89], [2.231, 10.015, 4.939], [0.0, 8.543, 5.157], [0.177, 4.714, 6.874], [8.723, 2.26, 2.823], [10.03, 5.414, 4.23], [5.182, 6.105, 5.72], [6.859, 2.548, 8.922], [4.808, 9.939, 3.703], [2.567, 1.076, 2.735], [9.988, 4.08, 0.319], [2.519, 6.148, 1.305], [10.398, 2.8, 4.692], [6.064, 2.013, 3.554], [8.148, 1.533, 5.389], [2.024, 7.207, 4.459], [7.026, 6.911, 7.316], [0.986, 9.501, 2.596], [5.482, 4.821, 8.788], [4.821, 8.225, 0.346], [2.86, 5.918, 6.496], [1.159, 5.293, 9.321], [7.75, 7.622, 9.907], [0.281, 1.242, 1.332], [6.46, 8.781, 5.27], [3.845, 9.956, 9.249], [1.467, 10.422, 8.38], [10.275, 0.819, 6.984], [0.578, 3.755, 2.347], [8.361, 2.208, 0.361], [8.413, 5.585, 1.982], [4.335, 1.173, 5.339], [1.802, 4.584, 4.504], [6.713, 7.974, 2.675], [4.002, 8.215, 5.749], [10.0, 0.267, 4.099], [8.538, 9.198, 6.632], [4.53, 7.285, 8.258], [7.4, 10.478, 3.169]], "Si": [[8.139, 3.276, 9.707], [0.396, 4.096, 3.928], [7.876, 9.236, 9.885], [7.821, 9.094, 2.404], [2.422, 8.52, 5.388], [9.054, 5.48, 0.536], [4.802, 4.212, 1.196], [10.414, 9.331, 3.73], [5.053, 9.752, 10.302], [1.482, 0.307, 1.812], [9.305, 1.694, 4.256], [5.881, 3.511, 7.976], [3.784, 2.476, 6.177], [7.569, 8.008, 6.197], [2.28, 9.68, 9.593], [4.149, 6.901, 6.773]], "Zr": [[6.827, 1.433, 1.708], [8.298, 1.11, 7.526], [3.462, 5.621, 4.36], [6.036, 6.631, 9.407], [1.688, 4.55, 0.601], [10.523, 9.282, 7.219], [6.291, 0.404, 4.989], [0.695, 6.349, 6.054]]}}, "run_times": ["melt and quench on the learned potential PET-MAD-S 1.6 (with VASP's single points, to correct its pressure), 6 runs (97 to 100 atoms): 5,548 to 5,999 s each on 4 vCPUs (AMD EPYC).", "r²SCAN+rVV10 relaxation in VASP, 6 runs (97 to 100 atoms): 183 to 975 s each on 16 vCPUs (AMD EPYC, Intel Xeon).", "r²SCAN response to a field in VASP, 4 runs (97 to 100 atoms): 642 to 4,913 s each on 16 vCPUs (AMD EPYC, Intel Xeon).", "r²SCAN+rVV10 force constants in VASP, 4 runs (97 to 100 atoms): 463 to 1,897 s each on 16 vCPUs (AMD EPYC, Intel Xeon).", "r²SCAN+rVV10 elastic constants in VASP, 6 runs (97 to 100 atoms): 633 to 1,080 s each on 16 vCPUs (AMD EPYC, Intel Xeon).", "HSE06 levels in VASP, 4 runs (97 to 100 atoms): 118 to 260 s each on 16 vCPUs (AMD EPYC, Intel Xeon).", "r²SCAN optical spectrum in VASP, 4 runs (97 to 100 atoms): 550 to 1,197 s each on 16 vCPUs (AMD EPYC)."]}